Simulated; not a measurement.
{"formula": "C12H24Br2CaN6O7", "space_group": "C2", "property": "electronic permittivity and Born charges", "method": {"name": "HSE06 perturbation theory, with the ions held, on the structure from r²SCAN+rVV10", "program": "dft", "known_error": "In our tests of HSE06 on 19 crystals without moments, the electronic permittivity was typically 2% from the measured one, and at worst 35% too low, but no tested crystal was molecular or hydrogen-bonded."}, "notes": ["The indices and the reflectance, at normal incidence, hold well below the gap and above the vibrations, and the polarisability is by Clausius and Mossotti's relation. A single permittivity is a mean over directions, and the single index and the reflectance follow from the mean electronic permittivity. The principal indices are listed lowest first, and the birefringence is their spread.", "Tensors have x along a and y in the plane of a and b, and a Born tensor is that of the atom at its site's listed position, with a row for each direction of the field. An element's sites are numbered in the structure's order.", "The structure's stability wasn't tested in HSE06.", "The remaining notes are on the crystal's structure and ground state.", "The gap in r²SCAN+rVV10 is typically 20 to 30% too narrow, by our tests."], "values": {"electronic_permittivity": 2.53, "refractive_index": 1.59, "principal_refractive_indices": [1.527, 1.61, 1.634], "birefringence": 0.107, "reflectance_below_the_gap": 0.052, "electronic_polarisability_Å3_per_formula_unit": 41.5, "electronic_permittivity_tensor": [[2.58, 0, -0.15], [0, 2.59, 0], [-0.15, 0, 2.43]], "born_charges_e": [{"site": "Ca", "mean": 2.58, "tensor": [[2.74, 0, -0.14], [0, 2.69, 0], [-0.24, 0, 2.33]]}, {"site": "C1", "mean": 1.72, "tensor": [[1.09, -0.22, -0.96], [-0.1, 2.58, -0.66], [-0.72, -0.57, 1.49]]}, {"site": "C2", "mean": 0.2, "tensor": [[-0.04, 0.28, 0.12], [0.22, 0.22, -0.37], [0.19, -0.46, 0.42]]}, {"site": "C3", "mean": 0.12, "tensor": [[0.17, -0.16, 0.13], [0, 0.16, -0.05], [-0.03, 0.06, 0.01]]}, {"site": "C4", "mean": 0.1, "tensor": [[0.08, 0.1, -0.16], [-0.1, 0.17, 0.31], [-0.19, 0.16, 0.04]]}, {"site": "C5", "mean": 0.25, "tensor": [[0.68, 0.25, -0.05], [0.25, 0.06, -0.05], [-0.08, -0.09, 0.02]]}, {"site": "C6", "mean": -0.04, "tensor": [[0.14, 0.28, -0.29], [-0.07, -0.2, -0.01], [-0.04, -0.12, -0.07]]}, {"site": "O1", "mean": -0.99, "tensor": [[-1.08, 0, -0.05], [0, -0.96, 0], [0.11, 0, -0.92]]}, {"site": "O2", "mean": -1.44, "tensor": [[-1.09, 0.39, 0.29], [0.54, -2.29, -0.04], [0.14, 0.24, -0.94]]}, {"site": "O3", "mean": -1.47, "tensor": [[-1.3, -0.39, 0.52], [-0.54, -1.7, 0.72], [0.63, 0.51, -1.41]]}, {"site": "O4", "mean": -1.17, "tensor": [[-0.9, 0.1, 0.02], [-0.01, -1.44, -0.11], [-0.02, -0.01, -1.17]]}, {"site": "N1", "mean": -0.8, "tensor": [[-0.84, -0.31, 0], [-0.35, -0.78, 0.02], [0.07, 0.01, -0.77]]}, {"site": "N2", "mean": -0.77, "tensor": [[-1.0, -0.31, 0.09], [-0.34, -0.83, 0], [0.03, -0.07, -0.48]]}, {"site": "N3", "mean": -0.52, "tensor": [[-1.04, -0.06, 0.35], [0.08, -0.2, -0.05], [0.21, -0.01, -0.31]]}, {"site": "H1", "mean": 0.47, "tensor": [[0.58, 0.21, -0.04], [0.22, 0.44, -0.07], [-0.09, -0.1, 0.37]]}, {"site": "H2", "mean": 0.43, "tensor": [[0.59, 0.04, 0.14], [0.05, 0.35, -0.06], [0.15, -0.02, 0.36]]}, {"site": "H3", "mean": 0.06, "tensor": [[0.08, -0.08, 0.02], [-0.05, 0.08, -0.04], [-0.01, -0.01, 0.01]]}, {"site": "H4", "mean": 0.54, "tensor": [[0.37, 0.13, -0.02], [0.16, 0.77, -0.29], [-0.04, -0.36, 0.47]]}, {"site": "H5", "mean": 0.59, "tensor": [[0.34, -0.21, -0.15], [-0.17, 0.91, 0.47], [-0.1, 0.45, 0.51]]}, {"site": "H6", "mean": 0.45, "tensor": [[0.38, -0.1, -0.2], [-0.07, 0.22, 0.06], [-0.29, 0.16, 0.76]]}, {"site": "H7", "mean": 0.71, "tensor": [[0.8, 0.68, 0.11], [0.73, 1.12, 0.14], [0.09, 0.13, 0.21]]}, {"site": "H8", "mean": 0.02, "tensor": [[0.03, 0.01, 0.07], [0.02, 0.04, 0.06], [0.08, 0.08, -0.03]]}, {"site": "H9", "mean": 0.53, "tensor": [[0.9, 0.07, -0.22], [0.09, 0.3, 0.01], [-0.21, 0, 0.38]]}, {"site": "H10", "mean": 0.19, "tensor": [[0.21, 0.01, 0.02], [0.05, 0.16, 0.1], [0, 0.06, 0.21]]}, {"site": "H11", "mean": 0.04, "tensor": [[-0.02, 0, -0.02], [0, -0.04, -0.01], [-0.02, -0.04, 0.16]]}, {"site": "H12", "mean": 0.17, "tensor": [[0.13, 0.05, 0.06], [0.05, 0.19, -0.03], [0.08, 0.01, 0.21]]}, {"site": "Br", "mean": -1.16, "tensor": [[-1.17, -0.1, 0.26], [-0.08, -1.14, -0.03], [0.23, 0.04, -1.17]]}]}, "structure": {"cell": {"a": 20.806, "b": 5.025, "c": 10.994, "beta": 116.54}, "sites": [["Ca", "2a", 0, 0.0146, 0], ["C", "4c", 0.0744, 0.5194, 0.9181], ["C", "4c", 0.099, 0.39, 0.8201], ["C", "4c", 0.1791, 0.325, 0.8983], ["C", "4c", 0.2107, 0.2025, 0.8143], ["C", "4c", 0.2244, 0.9172, 0.6811], ["C", "4c", 0.2305, 0.7824, 0.2018], ["O", "2b", 0, 0.9662, 0.5], ["O", "4c", 0.0603, 0.7636, 0.9036], ["O", "4c", 0.0727, 0.3703, 0.008], ["O", "4c", 0.0903, 0.9436, 0.226], ["N", "4c", 0.0858, 0.5706, 0.7049], ["N", "4c", 0.1832, 0.9729, 0.7408], ["N", "4c", 0.2229, 0.5986, 0.2864], ["H", "4c", 0.0331, 0.0832, 0.4856], ["H", "4c", 0.0341, 0.6406, 0.6613], ["H", "4c", 0.0685, 0.2072, 0.7794], ["H", "4c", 0.0791, 0.7987, 0.2724], ["H", "4c", 0.0991, 0.0962, 0.2868], ["H", "4c", 0.0934, 0.4761, 0.6292], ["H", "4c", 0.1207, 0.7386, 0.7316], ["H", "4c", 0.1839, 0.1915, 0.9805], ["H", "4c", 0.1832, 0.5956, 0.316], ["H", "4c", 0.1934, 0.9454, 0.1607], ["H", "4c", 0.2083, 0.5067, 0.9456], ["H", "4c", 0.2173, 0.7507, 0.6142], ["Br", "4c", 0.0981, 0.4331, 0.4187]], "relaxed_in": "r²SCAN+rVV10", "starting_structure": "a measured one from the Crystallography Open Database"}, "ground_state": {"method": "r²SCAN+rVV10", "program": "dft", "energy_above_hull_meV_per_atom": 126, "magnetic_order": "none"}, "run_times": {"this_property": ["HSE06 single point (52 atoms, 9 k-points): 44 s on 16 vCPUs (Intel Xeon).", "HSE06 DFPT permittivity and Born charges with their ground state (52 atoms, 9 k-points, further k-points of its own for the field's response): 2.0 min on 32 vCPUs (Intel Xeon).", "Together these used 77 vCPU-minutes."]}}